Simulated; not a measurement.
{"formula": "UHSeS", "space_group": "R3m", "property": "relaxed structure and formation energy", "method": {"name": "r²SCAN+rVV10", "program": "dft", "known_error": "On compounds of Pa to Cm in our tests, with or without rVV10, it missed over 50 measured formation enthalpies by 0.07 to 0.08 eV per atom and 147 volumes by 2.2% on average. Its competing phases and elements may have used any of our builds. Put on one zero, their energies agreed within 0.13 meV per atom in nine of ten, but about one magnetic run in fifty ended in another state."}, "notes": ["A learned potential took the relaxation's first steps, and DFT finished it. No distortion of lower symmetry was looked for, except any that an order of spins or orbitals brings, so the crystal may be unstable against one.", "The values with spin–orbit coupling rest on a further run, with no atom moved and the spins started along c. All the others leave it out. With Pa to Cm we haven't tested the coupling's effect on the formation energy against measurement, and it can differ much between functionals and between programs.", "The hull is built from a list of measured and predicted phases of these elements, in the same method. Most of those were relaxed by a learned potential and then loosely by DFT, which in a few left the potential's cell as it was.", "In our tests the cohesive energies of Th to Cm missed by up to 1 eV per atom.", "The formation energy leaves out zero-point energy, which matters with so much hydrogen.", "Our list of phases has no other structure of this formula, so none was compared.", "A partly filled 5f shell has several states in r²SCAN, and a calculation can end in one that is up to 0.1 eV per atom above the lowest, with another gap and another ranking of the magnetic orders.", "The moments on uranium are the spins alone, without the orbital moment, which opposes the spin and is usually as large or larger. The real moments on uranium, and their order, may be quite different, or they may vanish.", "Uranium has no stable isotope, so this crystal is radioactive.", "With spin–orbit coupling a gap in r²SCAN+rVV10 is usually too narrow, so it needn't be nearer the real one than the gap without.", "r²SCAN+rVV10 can choose the wrong magnetic order, or give one to a crystal that really has none."], "caution": "Some of these results are doubtful; see the notes after them.", "structure": {"cell": {"a": 3.768, "c": 19.203}, "sites": [["U", "3a", 0, 0, 0], ["H", "3a", 0, 0, 0.3359], ["Se", "3a", 0, 0, 0.7606], ["S", "3a", 0, 0, 0.5838]], "relaxed_in": "r²SCAN+rVV10", "before_relaxation": {"source": "a calculated one from the Alexandria database", "space_group": "R3m", "cell": {"a": 3.785, "c": 20.408}, "sites": [["U", "3a", 0, 0, 0], ["H", "3a", 0, 0, 0.336], ["Se", "3a", 0, 0, 0.7549], ["S", "3a", 0, 0, 0.5897]]}}, "values": {"formation_energy_eV_per_atom": -1.12, "energy_above_hull_meV_per_atom": 169, "cohesive_energy_eV_per_atom": 4.65, "band_gap_eV": 0.27, "gap_is_direct": false, "least_direct_gap_eV": 0.46, "density_g_per_cm3": 7.39, "volume_Å3_per_atom": 19.68, "magnetic_order": "ferromagnetic", "kind_of_order_is_decided_in_this_method": false, "net_moment_μB_per_formula_unit": 1.0, "formation_energy_with_spin_orbit_eV_per_atom": -1.155, "band_gap_with_spin_orbit_eV": 0.0, "dimensions_of_bonding": 2, "is_polar": true, "nearest_neighbours_Å": {"U–H": 2.18, "U–S": 2.69, "H–Se": 2.79}, "neighbours": {"U": "3 H at 2.18 Å, 3 S at 2.69 Å and 3 Se at 2.83 Å", "H": "3 U at 2.18 Å", "Se": "3 H at 2.79 Å and 3 U at 2.83 Å", "S": "3 U at 2.69 Å"}, "shortest_distances_of_other_pairs_Å": {"U–U": 3.77}, "lowest_mixture_of_other_formulas": [{"formula": "USeS", "space_group": "Pnma", "share_of_atoms": 0.75, "formation_energy_eV_per_atom": -1.717, "structure_is_from": "the Materials Project"}, {"formula": "H2", "space_group": "I4/mmm", "share_of_atoms": 0.25, "formation_energy_eV_per_atom": -0.004, "structure_is_from": "the Materials Project"}], "energy_above_that_mixture_meV_per_atom": 169}, "notes_on_the_results": {"notes": ["Another state ties with parallel spins, which are shown by convention.", "Through its 3 H, 3 Se and 3 S, U shares faces with 6 U.", "The strongest bonds, judged by their lengths, form layers, and the shortest contact between those is Se–S at 3.71 Å.", "The formation energy is relative to α-U, H₂ molecules, trigonal Se and orthorhombic S₈.", "The magnetic order is undecided, since the lowest states are too close to rank with confidence.", "The band gap is indirect, from Γ to a point near k = (0.34, 0.32, 0.34). Both edges of the gap belong to the majority spin. The least direct gap within one spin lies at a point near k = (0.07, 0, 0.14). r²SCAN puts the filled 5f levels of uranium too high and the empty ones too low, so the real gap may be much wider than r²SCAN's. Here k is in the reciprocal axes of the conventional cell.", "With spin–orbit coupling it has no gap, as the valence and conduction bands, of both spins together, overlap by at least 0.19 eV."]}, "run_times": {"relaxation_and_ground_state": ["The learned potential PET-OMat, first guess at the structure, which DFT may not use (4 atoms): 9 s on 4 vCPUs (AMD EPYC).", "r²SCAN+rVV10 single point, 10 runs: from 7 s (4 atoms, 196 k-points, spin-polarised, light settings) to 26 s (4 atoms, 512 k-points, spin-polarised) on 4 vCPUs (Intel Xeon), summing to 2.5 min.", "r²SCAN+rVV10 single point, 3 runs (16 atoms, 64 k-points, spin-polarised, light settings): 10 to 17 s each on 16 vCPUs (Intel Xeon), summing to 39 s.", "r²SCAN+rVV10 relaxation (4 atoms, 256 k-points, spin-polarised, 11 steps): 3.9 min on 4 vCPUs (Intel Xeon).", "r²SCAN+rVV10 relaxation, 3 runs (spin-polarised): from 19 s (4 atoms, 500 k-points, 2 steps) to 28 s (8 atoms, 256 k-points, 4 steps) on 16 vCPUs, summing to 71 s.", "r²SCAN+rVV10 single point with band energies, 3 runs (4 atoms, spin-polarised): from 13 s (196 k-points, bands at 17 k-points) to 36 s (512 k-points, bands at 157 k-points) on 4 vCPUs (Intel Xeon), summing to 74 s.", "r²SCAN+rVV10+SOC single point with band energies (4 atoms, 196 k-points, bands at 17 k-points): 27 s on 4 vCPUs (Intel Xeon).", "Together these used 62 vCPU-minutes."]}}